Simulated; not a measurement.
{"formula": "Hf4ZrTi3", "space_group": "Pmm2", "property": "orbital make-up of the electronic states", "method": {"name": "r²SCAN, with Löwdin's projections of the states", "program": "our DFT code", "known_error": "In our tests on 61 crystals, our DFT code and VASP agreed within 0.05 eV on a centre and 1 point on a share nine times in ten, but another choice of orbitals often changes a share by 10 to 60% of itself, and typically moves a centre by 0.1 eV, or by 0.3 for an early metal's d and 0.7 for a metal's p."}, "notes": ["Our DFT code projects the states on free atoms' orbitals, made orthogonal by Löwdin's method, and our own script averages over energy, so counts and shares are approximate.", "A shell's centre is the mean energy of the middle 80% of its filled states, over all its element's atoms, and its marks are the means around their 10% and 90% points. Its count includes its share of the bonds, so a formally empty shell has one too.", "Energies are from the Fermi level, and states are counted down to −17 eV. A shell may have gaps between its marks, so its centre is a mean and needn't be a level. Weight in a distant band can pull a mark far out, and the centre too.", "Densities of states are of both spins, and are converged to about 5%, except beside narrow peaks and in dips. Those at the Fermi level are averaged over about 0.1 eV, so beside a steep edge they take in its tail.", "The rest of the states lies in shells that aren't named, such as most elements' outer s, or in no orbital, as between the atoms. Most metals' empty p shells aren't projected on, so their neighbours' counts and shares take in part of that weight.", "These states are calculated without spin–orbit coupling, which would split Hf 5d."], "caution": "The crystal's structure or ground state is in some doubt; see the notes after the results.", "values": {"filled_shells": {"Hf 5d": {"electrons_per_atom": 3.0, "centre_eV": -1.65, "lower_mark_eV": -3.1, "upper_mark_eV": -0.4}, "Zr 4d": {"electrons_per_atom": 3.3, "centre_eV": -1.57, "lower_mark_eV": -3.1, "upper_mark_eV": -0.4}, "Ti 3d": {"electrons_per_atom": 2.9, "centre_eV": -1.27, "lower_mark_eV": -2.7, "upper_mark_eV": -0.3}}, "states_at_the_fermi_level_per_eV_per_atom": 0.94, "mean_states_per_eV_per_atom_in_ranges_from_the_fermi_level": {"−1.5 to 0 eV": 1.2, "−0.3 to 0 eV": 0.87, "0 to 0.3 eV": 1.0, "0 to 1.5 eV": 1.49}, "shares_at_the_fermi_level_percent": {"Ti 3d": 39, "Hf 5d": 39, "Zr 4d": 9, "the rest": 13}, "states_at_the_fermi_level_per_eV_per_atom_of_its_element": {"Hf 5d": 0.72, "Zr 4d": 0.7, "Ti 3d": 0.99}}, "structure": {"cell": {"a": 3.049, "b": 4.748, "c": 11.366}, "sites": [["Hf", "1a", 0, 0, 0], ["Hf", "1b", 0, 0.5, 0.3423], ["Hf", "1c", 0.5, 0, 0.4853], ["Hf", "1d", 0.5, 0.5, 0.8548], ["Zr", "1a", 0, 0, 0.7324], ["Ti", "1b", 0, 0.5, 0.6021], ["Ti", "1c", 0.5, 0, 0.2318], ["Ti", "1d", 0.5, 0.5, 0.1092]], "relaxed_in": "r²SCAN", "starting_structure": "a calculated one from the Alexandria database"}, "ground_state": {"method": "r²SCAN", "program": "our DFT code", "energy_above_hull_meV_per_atom": 49, "magnetic_order": "ferromagnetic", "kind_of_order_is_decided_in_this_method": false}, "repeats": [{"of": "the analysis of the shells", "report": ["Our own script projected VASP's r²SCAN states of our DFT code's structure on free atoms' orbitals, made orthogonal by Löwdin's method, so counts and shares are approximate.", "Filled states per atom, of the shells that this analysis covers, with their centre, and in brackets their mean energies around the 10% and the 90% mark: Hf 5d, 3.0 electrons at −1.64 eV (−3.11 to −0.44); Zr 4d, 3.3 electrons at −1.57 eV (−3.12 to −0.39); Ti 3d, 2.9 electrons at −1.27 eV (−2.73 to −0.29).", "Energies are from the Fermi level, and states are counted down to −17 eV. A shell may have gaps between its marks, and a little weight in a distant band can pull either one far out."]}, {"of": "the analysis of the Fermi level", "report": ["Our own script projected VASP's r²SCAN states of our DFT code's structure on free atoms' orbitals, made orthogonal by Löwdin's method, so counts and shares are approximate.", "States at the Fermi level, per eV and per atom of each element: Hf 5d 0.727, Zr 4d 0.703 and Ti 3d 0.997. So the states there are 39% Hf 5d, 9% Zr 4d, 40% Ti 3d and 13% in other orbitals.", "All the states, of both spins, per eV and atom: 0.943 at the Fermi level. Below it they average 0.881 over 0.3 eV and 1.202 over 1.5 eV, and above it 1.005 and 1.488.", "Within 1.5 eV of the Fermi level, and averaged over about 0.1 eV, that density is highest (1.98) at +1.00 eV. It is lowest (0.85) at −0.25 eV."]}], "notes_on_the_results": {"notes": ["Within 1.5 eV of the Fermi level the density of states, per eV and atom and averaged over about 0.1 eV, is highest (1.99) at +1.00 eV. Within 1.5 eV of the Fermi level it is lowest (0.85) at −0.20 eV.", "The remaining notes are on the crystal's structure and ground state.", "The magnetic order is undecided, since the lowest states are too close to rank with confidence. DFT often gives a metal weak moments that the real one lacks, so this one's may not be real."]}, "run_times": {"this_property": ["Our DFT code, r²SCAN single point with density of states (8 atoms, 288 k-points, 1,764-point k-mesh for the density of states, spin-polarised): 2.6 min on 16 vCPUs (AMD EPYC)."]}}